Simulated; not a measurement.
{"formula": "Na2MnGe2Se6", "space_group": "I4/mcm", "property": "refractive index and optical absorption", "method": {"name": "r²SCAN+rVV10 by independent particles, moved to HSE06's gap, without excitons, local fields, phonons or spin–orbit coupling", "program": "dft", "known_error": "We have no test on magnets, and in our tests on 54 other crystals with direct gaps over 1.2 eV, it missed the refractive index measured below the gap by 3% on average."}, "notes": ["In a magnet one shift for all transitions is crude, and those within an ion's own shell, which colour many such crystals, are missing.", "The onsets share the error of HSE06's gap. In our tests on eight chalcogenides of divalent manganese, HSE06 missed the measured gap by 0.3 eV on average, and was about 1 eV too narrow in the one oxide.", "The remaining notes are on the crystal's structure and ground state.", "Without a U, the gap in r²SCAN+rVV10 of a compound with moments on an open d shell can be several times too narrow.", "r²SCAN+rVV10 can choose the wrong magnetic order, or give one to a crystal that really has none."], "values": {"refractive_index_at_long_wavelengths": 2.44, "electronic_permittivity": 5.94, "refractive_index_at_589_nm": 2.67, "refractive_index_at_589_nm_by_polarisation": {"across c": 2.55, "along c": 2.89}, "birefringence_at_long_wavelengths": 0.282, "birefringence_at_589_nm": 0.345, "abbe_number": null, "onset_of_direct_absorption_at_1_per_μm_eV": 2.5, "onset_above_band_gap_eV": 0.16, "onset_of_direct_absorption_at_10_per_μm_eV": 2.65, "direct_absorption_at_589_nm_per_μm": 0, "efficiency_of_an_ideal_solar_cell_0.5_μm_thick_by_direct_absorption_percent": 11.9}, "structure": {"cell": {"a": 7.745, "c": 18.98}, "sites": [["Na", "8f", 0, 0, 0.1116], ["Mn", "4b", 0, 0.5, 0.25], ["Ge", "8g", 0, 0.5, 0.0848], ["Se", "8h", 0.1639, 0.6639, 0], ["Se", "16l", 0.1712, 0.6712, 0.3411]], "relaxed_in": "r²SCAN+rVV10", "starting_structure": "a measured one from the Crystallography Open Database"}, "measured": ["The measured optical gap is 1.93 eV, an indirect gap, at an unstated temperature, by UV-vis-NIR spectroscopy, taken here to be of the form with space group I4/mcm (Zhou et al., Journal of Materials Chemistry C, 2016).", "A measured optical gap includes the effect of vibrations, which usually narrow it, by as much as 1 eV in the widest gaps. The exciton's binding lowers it too, and only some calculations include that. It can lie above a calculated one where the gap is indirect or forbidden, or where it is read from a Tauc plot, which depends on the kind of transition that is assumed."], "ground_state": {"method": "r²SCAN+rVV10", "program": "dft", "energy_above_hull_meV_per_atom": 6, "magnetic_order": "antiferromagnetic"}, "notes_on_the_results": {"notes": ["Every transition is moved up by 0.78 eV, which makes the least direct gap 2.39 eV, as in HSE06. The band gap in HSE06 is 2.34 eV, and without phonons nothing is absorbed between the two.", "The transition across r²SCAN+rVV10's least direct gap is forbidden or nearly so: its Kane energy 2|p|²/m is under 0.01 eV. The first transition at that point whose mean Kane energy is 1 eV or more lies 0.59 eV higher.", "Some polarisation reaches 1 per μm at 2.48 eV, and at 2.59 eV all of them do, a spread of 0.11 eV. By axis, it is first reached at 2.48 eV across c and 2.59 eV along c.", "Up to 9 eV, the mean ε₂, smoothed by 0.1 eV, has peaks of 3.2 at 3.0 eV, 3.3 at 3.4 eV and 8.1 at 5.9 eV.", "The mean index rises by 0.4037 from 656 to 486 nm, for an Abbe number of 4.1, which doesn't count, since the crystal absorbs at or near those wavelengths.", "Sunlight (AM1.5G) offers 8.3 mA/cm² above the band gap of 2.34 eV, of which a film 500 nm thick on a mirror, with no reflection at its front, absorbs 6.3. With only the radiative loss of a perfect absorber with that gap, a film's efficiency would be 11.9%."]}, "run_times": {"this_property": ["HSE06 single point with band energies (44 atoms, 9 k-points, bands at 2 k-points, spin-polarised): 94 s on 32 vCPUs (AMD EPYC).", "r²SCAN+rVV10 single point with independent-particle optics, 2 runs (44 atoms, 32 k-points, spin-polarised): 93 s (1 k-point for the optics, 97 empty bands) and 59 min (224 empty bands, k·p interpolation between the k-points) on 16 vCPUs (Intel Xeon).", "Together these used 17 vCPU-hours."]}}